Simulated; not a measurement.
{"formula": "Sc3Zn", "space_group": "P6_3/mmc", "property": "a calculation that gave no result", "of": {"calculation": "magnetocrystalline anisotropy", "settings": {"functional": "r2SCAN", "self-consistent": false}}, "method": {"name": "magnetocrystalline anisotropy, for the crystal as relaxed in r²SCAN", "program": "dft"}, "caution": "The crystal's structure or ground state is in some doubt; see the notes after the results.", "structure": {"cell": {"a": 6.223, "c": 5.066}, "sites": [["Sc", "6h", 0.8283, 0.6566, 0.25], ["Zn", "2c", "1/3", "2/3", 0.25]], "relaxed_in": "r²SCAN", "starting_structure": "a calculated one from the Alexandria database"}, "ground_state": {"method": "r²SCAN", "program": "dft", "energy_above_hull_meV_per_atom": 85, "magnetic_order": "antiferromagnetic", "kind_of_order_is_decided_in_this_method": false}, "notes_on_the_results": {"notes": ["The anisotropy is not settled, since the spins' response to spin–orbit coupling could not be solved.", "The remaining notes are on the crystal's structure and ground state.", "Learned potentials relaxed some other structures of this formula and put them higher, and DFT didn't calculate them, so one may still be lower.", "The magnetic order is undecided, since the lowest states are too close to rank with confidence. DFT often gives a metal weak moments that the real one lacks, so this one's may not be real."]}, "run_times": {"this_calculation": ["r²SCAN single point with force-theorem magnetic anisotropy, stopped by an error (16 atoms, 120 k-points, spin-polarised): 36 s on 16 vCPUs (AMD EPYC)."]}}